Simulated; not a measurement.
{"formula": "Ca2Pd4GaGe3", "space_group": "P-4m2", "property": "plasma frequency and Fermi velocity", "method": {"name": "r²SCAN", "program": "The DFT code and BoltzTraP2 26.3.1", "known_error": "In our tests on 28 metals, its plasma frequencies missed the measured ones by 13% in the median and were mostly too high, most of all in the magnets Fe and FeSn, at 1.7 and 2.6 times the measured."}, "notes": ["BoltzTraP2 interpolated the bands from 702 irreducible k-points. The sums over the Fermi surface are at 300 K, without spin–orbit coupling. The plasma frequency is Drude's, unscreened. All electrons are taken to have one mean free path λ, which isn't calculated. Correlations that make electrons heavier are left out."], "values": {"plasma_frequency_eV": 5.09, "rms_fermi_velocity_1e5_m_per_s": 6.2, "resistivity_times_mean_free_path_1e-16_ohm_m2": 12.2, "lowest_plasma_frequency_eV": 4.01, "highest_plasma_frequency_eV": 5.55, "resistivity_times_mean_free_path_along_best_axis_1e-16_ohm_m2": 9.97, "resistivity_times_mean_free_path_along_worst_axis_1e-16_ohm_m2": 22.2}, "structure": {"cell": {"a": 4.252, "c": 10.349}, "sites": [["Ca", "2g", 0, 0.5, 0.2509], ["Pd", "1a", 0, 0, 0], ["Pd", "1b", 0.5, 0.5, 0], ["Pd", "2g", 0, 0.5, 0.6336], ["Ga", "1c", 0.5, 0.5, 0.5], ["Ge", "1d", 0, 0, 0.5], ["Ge", "2g", 0, 0.5, 0.8711]], "relaxed_in": "r²SCAN", "starting_structure": "a calculated one from the Alexandria database"}, "ground_state": {"method": "r²SCAN", "program": "dft", "energy_above_hull_meV_per_atom": 29, "magnetic_order": "none"}, "notes_on_the_results": {"notes": ["The plasma frequency is 5.55 eV in the ab plane and 4.01 along c, with a root mean square of 5.09. On their own k-mesh, these sums have 0.48 states per eV and atom at the Fermi level.", "The resistivity times λ is 9.97 × 10⁻¹⁶ Ω m² in the ab plane and 22.2 along c, with a harmonic mean of 12.2."]}, "run_times": {"this_property": ["r²SCAN single point with band energies (10 atoms, 256 k-points, bands at 50 k-points): 54 s on 4 vCPUs (Intel Xeon).", "r²SCAN single point with band energies, 6 runs (10 atoms, 256 k-points): from 13 s (bands at 126 k-points) to 57 s (bands at 320 k-points) on 16 vCPUs, summing to 3.5 min.", "BoltzTraP2, band interpolation and Boltzmann transport, 4 runs (10 atoms, 8 bands): from 6 s (50 irreducible k-points) to 17 s (702 irreducible k-points) on 4 vCPUs (Intel Xeon), summing to 38 s.", "Together these used 62 vCPU-minutes."]}}